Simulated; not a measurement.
{"series": "Ions by the loss of OMe from P(OMe)ₙ, in the gas", "what_changes": "the number of OMe ligands, n", "about": "These values are gathered from the members' own records, and the series may have further members that aren't given here. A pair of members is compared in the methods that have both. The methods disagree on it if two put it in opposite orders, each by more than any stated margin, and it's otherwise too close to tell if one is within that margin. Signs are counted likewise. A percentage is null where the mean size is within the margin. Agreement between methods doesn't show that they're right.", "quantities": [{"quantity": "the threshold at 0 K of dissociative attachment, with the electron on what is lost, in eV", "methods_and_checks": ["A threshold is the least energy that an electron has to bring for the parts at rest, with no barrier or resonance calculated, and a negative one means that the step gives out energy. Single points in PySCF, in a triple-zeta basis with diffuse functions (quadruple zeta for CCSD(T)), on ωB97X-D3(BJ) structures, with a shared spin–orbit shift and, unless the value is vertical, zero-point energy. A member may never have been made. Each ion has the lowest form that any start reached. Other isomers weren't searched for, and may lie lower. Thresholds of attachment aren't checked against measurements."], "members": [{"member": "e⁻ + P(OMe) → P + OCH3⁻", "ωB97M-V": 1.85, "PBE0-D3(BJ)": 1.84, "r²SCAN-D4": 1.8, "B2GP-PLYP-D3(BJ)": 1.77, "CCSD(T)": 1.66}, {"member": "e⁻ + P(OMe)2 → P(OMe) + OCH3⁻", "ωB97M-V": 2.16, "PBE0-D3(BJ)": 2.05, "r²SCAN-D4": 1.99, "B2GP-PLYP-D3(BJ)": 2.06, "CCSD(T)": 2.06}, {"member": "e⁻ + P(OMe)3 → P(OMe)2 + OCH3⁻", "ωB97M-V": 2.48, "PBE0-D3(BJ)": 2.33, "r²SCAN-D4": 2.27, "B2GP-PLYP-D3(BJ)": 2.4, "CCSD(T)": 2.48}], "agreement": {"margin": 0.05, "all methods": {"on_each_member's_sign": {"agree": 3, "disagree": 0}, "on_each_pair's_order": {"agree": 3, "disagree": 0}}, "PBE0-D3(BJ) against ωB97M-V": {"on_each_member's_sign": {"agree": 3, "disagree": 0}, "on_each_pair's_order": {"agree": 3, "disagree": 0}, "mean_difference": -0.09, "mean_absolute_difference_as_percent_of_the_mean_size": 4.2, "mean_absolute_difference_in_changes_between_members_as_percent_of_their_mean_size": 22.2}, "r²SCAN-D4 against ωB97M-V": {"on_each_member's_sign": {"agree": 3, "disagree": 0}, "on_each_pair's_order": {"agree": 3, "disagree": 0}, "mean_difference": -0.143, "mean_absolute_difference_as_percent_of_the_mean_size": 6.6, "mean_absolute_difference_in_changes_between_members_as_percent_of_their_mean_size": 25.4}, "B2GP-PLYP-D3(BJ) against ωB97M-V": {"on_each_member's_sign": {"agree": 3, "disagree": 0}, "on_each_pair's_order": {"agree": 3, "disagree": 0}, "mean_difference": -0.0867, "mean_absolute_difference_as_percent_of_the_mean_size": 4.0, "mean_absolute_difference_in_changes_between_members_as_percent_of_their_mean_size": 3.2}, "CCSD(T) against ωB97M-V": {"on_each_member's_sign": {"agree": 3, "disagree": 0}, "on_each_pair's_order": {"agree": 3, "disagree": 0}, "mean_difference": -0.0967, "mean_absolute_difference_as_percent_of_the_mean_size": 4.5, "mean_absolute_difference_in_changes_between_members_as_percent_of_their_mean_size": 30.2}}}, {"quantity": "the threshold at 0 K of dissociative ionisation, in eV", "methods_and_checks": ["A threshold is the least energy that an electron has to bring for the parts at rest, with no barrier or resonance calculated, and a negative one means that the step gives out energy. Single points in PySCF, in a triple-zeta basis with diffuse functions (quadruple zeta for CCSD(T)), on ωB97X-D3(BJ) structures, with a shared spin–orbit shift and, unless the value is vertical, zero-point energy. A member may never have been made. Each ion has the lowest form that any start reached. Other isomers weren't searched for, and may lie lower. The check that follows covers only the members that are marked as within it. On 16 measured thresholds of dissociative ionisation (of halomethanes, three hydrides and three carbonyls), ωB97M-V is off by a mean of 0.25 eV (2.1%), which passes the limit of 3% that was set beforehand, as do its trends."], "members": [{"member": "e⁻ + P(OMe) → P⁺ + OCH3 + 2 e⁻", "ωB97M-V": 13.56, "PBE0-D3(BJ)": 13.73, "r²SCAN-D4": 13.81, "B2GP-PLYP-D3(BJ)": 13.62, "CCSD(T)": 13.68}, {"member": "e⁻ + P(OMe)2 → P(OMe)⁺ + OCH3 + 2 e⁻", "ωB97M-V": 11.41, "PBE0-D3(BJ)": 11.46, "r²SCAN-D4": 11.43, "B2GP-PLYP-D3(BJ)": 11.43, "CCSD(T)": 11.52}, {"member": "e⁻ + P(OMe)3 → P(OMe)2⁺ + OCH3 + 2 e⁻", "ωB97M-V": 10.3, "PBE0-D3(BJ)": 10.28, "r²SCAN-D4": 10.21, "B2GP-PLYP-D3(BJ)": 10.3, "CCSD(T)": 10.45}], "agreement": {"margin": 0.05, "all methods": {"on_each_member's_sign": {"agree": 3, "disagree": 0}, "on_each_pair's_order": {"agree": 3, "disagree": 0}}, "PBE0-D3(BJ) against ωB97M-V": {"on_each_member's_sign": {"agree": 3, "disagree": 0}, "on_each_pair's_order": {"agree": 3, "disagree": 0}, "mean_difference": 0.0667, "mean_absolute_difference_as_percent_of_the_mean_size": 0.7, "mean_absolute_difference_in_changes_between_members_as_percent_of_their_mean_size": 5.8}, "r²SCAN-D4 against ωB97M-V": {"on_each_member's_sign": {"agree": 3, "disagree": 0}, "on_each_pair's_order": {"agree": 3, "disagree": 0}, "mean_difference": 0.06, "mean_absolute_difference_as_percent_of_the_mean_size": 1.0, "mean_absolute_difference_in_changes_between_members_as_percent_of_their_mean_size": 10.4}, "B2GP-PLYP-D3(BJ) against ωB97M-V": {"on_each_member's_sign": {"agree": 3, "disagree": 0}, "on_each_pair's_order": {"agree": 3, "disagree": 0}, "mean_difference": 0.0267, "mean_absolute_difference_as_percent_of_the_mean_size": 0.2, "mean_absolute_difference_in_changes_between_members_as_percent_of_their_mean_size": 1.8}, "CCSD(T) against ωB97M-V": {"on_each_member's_sign": {"agree": 3, "disagree": 0}, "on_each_pair's_order": {"agree": 3, "disagree": 0}, "mean_difference": 0.127, "mean_absolute_difference_as_percent_of_the_mean_size": 1.1, "mean_absolute_difference_in_changes_between_members_as_percent_of_their_mean_size": 1.2}}}, {"quantity": "the threshold at 0 K of dissociative attachment, with the electron on what remains, in eV", "methods_and_checks": ["A threshold is the least energy that an electron has to bring for the parts at rest, with no barrier or resonance calculated, and a negative one means that the step gives out energy. Single points in PySCF, in a triple-zeta basis with diffuse functions (quadruple zeta for CCSD(T)), on ωB97X-D3(BJ) structures, with a shared spin–orbit shift and, unless the value is vertical, zero-point energy. A member may never have been made. Each ion has the lowest form that any start reached. Other isomers weren't searched for, and may lie lower. Thresholds of attachment aren't checked against measurements."], "members": [{"member": "e⁻ + P(OMe) → P⁻ + OCH3", "ωB97M-V": 2.53, "PBE0-D3(BJ)": 2.45, "r²SCAN-D4": 2.42, "B2GP-PLYP-D3(BJ)": 2.61, "CCSD(T)": 2.52}, {"member": "e⁻ + P(OMe)2 → P(OMe)⁻ + OCH3", "ωB97M-V": 2.92, "PBE0-D3(BJ)": 2.81, "r²SCAN-D4": 2.76, "B2GP-PLYP-D3(BJ)": 2.99, "CCSD(T)": 2.93}, {"member": "e⁻ + P(OMe)3 → P(OMe)2⁻ + OCH3", "ωB97M-V": 3.36, "PBE0-D3(BJ)": 3.22, "r²SCAN-D4": 3.19, "B2GP-PLYP-D3(BJ)": 3.42, "CCSD(T)": 3.42}], "agreement": {"margin": 0.05, "all methods": {"on_each_member's_sign": {"agree": 3, "disagree": 0}, "on_each_pair's_order": {"agree": 3, "disagree": 0}}, "PBE0-D3(BJ) against ωB97M-V": {"on_each_member's_sign": {"agree": 3, "disagree": 0}, "on_each_pair's_order": {"agree": 3, "disagree": 0}, "mean_difference": -0.11, "mean_absolute_difference_as_percent_of_the_mean_size": 3.7, "mean_absolute_difference_in_changes_between_members_as_percent_of_their_mean_size": 7.2}, "r²SCAN-D4 against ωB97M-V": {"on_each_member's_sign": {"agree": 3, "disagree": 0}, "on_each_pair's_order": {"agree": 3, "disagree": 0}, "mean_difference": -0.147, "mean_absolute_difference_as_percent_of_the_mean_size": 5.0, "mean_absolute_difference_in_changes_between_members_as_percent_of_their_mean_size": 7.2}, "B2GP-PLYP-D3(BJ) against ωB97M-V": {"on_each_member's_sign": {"agree": 3, "disagree": 0}, "on_each_pair's_order": {"agree": 3, "disagree": 0}, "mean_difference": 0.07, "mean_absolute_difference_as_percent_of_the_mean_size": 2.4, "mean_absolute_difference_in_changes_between_members_as_percent_of_their_mean_size": 2.4}, "CCSD(T) against ωB97M-V": {"on_each_member's_sign": {"agree": 3, "disagree": 0}, "on_each_pair's_order": {"agree": 3, "disagree": 0}, "mean_difference": 0.02, "mean_absolute_difference_as_percent_of_the_mean_size": 0.9, "mean_absolute_difference_in_changes_between_members_as_percent_of_their_mean_size": 8.4}}}]}